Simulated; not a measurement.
{"case": "Se in place of Si at the interface of PtSi(110) on Si(111)", "method": "The results below are calculated by density functional theory, and not measured. Each follows the name of its functional. The learned potential PET-MAD relaxed 299 starting structures. From its lowest, undistorted sites and displacements of the best, r²SCAN in our DFT code (PAW, 500 eV, Gaussian smearing of 0.1 eV) relaxed 35 to 0.02 eV/Å on a shifted 3×2 k-mesh, and gave the listed sites' values on 6×4. The slab has a dipole correction. Its two ends are held, at the distance that PET-MAD's relaxation or else the clean cell gave, unless r²SCAN's stress across it was over 0.3 GPa and so reset that. HSE06, also in our DFT code, ran on the whole cell at r²SCAN's structures. Its value is its difference from r²SCAN on 3×2, added to r²SCAN's. Taking that on 2×1 instead moves the energies and shifts that are given by up to 0.04 eV. For 4 of HSE06's sites our DFT code warned that a state with a gap or unpaired electrons might lie lower, which wasn't pursued. Band edges are the bulk crystal's in the same functional, placed in the cell by the potential at its atoms. For the lower density, only each region's lowest site, and any undistorted rival of a distorted one, were relaxed again by r²SCAN in a wider cell, with spin where they had it and values on 3×3. The meshes leave a change of under about 0.03 eV between the densities unresolved. A site has spin only where a moment is given. Nothing has spin–orbit coupling.", "check_against_measurements": "This method failed its check against measurements: r²SCAN missed 14 segregation and partition energies at silicides and germanides by 0.46 eV (root mean square), against 0.28 eV for guessing zero, though nearly all of those rest on one study each and about half weren't at equilibrium. Its shifts at the lowest site missed 22 measured changes in the effective barrier, mostly at unknown densities of dopant, by 0.26 eV, against 0.29 eV for guessing no change, and had the right sign for only 11 of the 15 that were 0.1 eV or more. No measurement tested the segregation energy from the semiconductor's interior, which site is lowest, the barriers themselves, or any value in HSE06 or at the lower density.", "numerical_checks": "In 24 cases at contacts, r²SCAN single points in VASP came within 0.08 eV of our DFT code's for one segregation energy each and any shift, and a finer k-mesh moved those by up to 0.04 eV. A longer search found no lower site for that energy but for a form of Se in Si that only a dense sheet can take. A slab thinner by a fifth moved four dopants' energies at one contact by up to 0.07 eV from the semiconductor's interior and 0.13 eV from the metal's.", "limits": "This is one ordered interface at 0 K, with one dopant atom in each cell. It has no steps, dislocations, vacancies, clusters or second phases, which can dominate a real sample, and nothing tests whether so much of the dopant would dissolve.", "interface": "Calculated figures here are r²SCAN's, unless another method is named. PtSi (MnP type, space group Pnma, with a = 5.61, b = 3.61 and c = 5.95 Å before straining) is laid with its (110) face on Si(111), and its [0 0 1] direction along the semiconductor's [1 0 −1]. The semiconductor has r²SCAN's own lattice, and the contact is strained to fit it, by −2.9% along that direction and −0.1% across it. That leaves it under a mean compression of 2.8 GPa, which a relaxed film lacks. That stress raises a dopant's energy inside the contact by about 0.09 eV for each 5 Å³ that it adds, and does the opposite for one that shrinks the crystal. This orientation was picked because it fits a small cell, and needn't be the one in which a real film grows. Inside the contact, atoms have relaxed 0.09 Å (root mean square) off the strained crystal's sites. The Si ends in a plane of 6 Si. The next plane has 6 Si, and the one over it 5 Pt. At the interface, 3 Si and 1 Pt lie off the contact's own sites, and are counted with it. The bonds from the semiconductor to the contact, up to 1.2 times the sum of the covalent radii, are 6 Si–Si of 2.29 to 2.46 Å. The contact lacks 1 Pt, whose site 3.7 Å over the boundary is empty. The slab has 29 Å of the semiconductor under 16 Å of the contact. The contact's far face is held on the strained crystal's sites, and is bare. Hydrogen closes every bond of the semiconductor's far face. The learned potential PET-MAD searched over where each crystal ends and how the two lie, with single atoms of Pt and Si added or removed, and r²SCAN relaxed 10 of its lowest structures. The lowest of those was taken. Short anneals with that potential then found no lower arrangement of the same atoms, and in r²SCAN another is only 0.17 eV higher. The search may have missed a lower structure, and kept only abrupt ones, so any mixing or further reaction of the two crystals is left out. The structure wasn't compared with a measured one.", "definitions": "The segregation energy is that of the cell with Se on the lowest site found at the interface, less that with it on the lowest found in one side's interior, both in place of Si. It is negative where the dopant prefers the interface, which reaches from about 4.6 Å under the boundary to 3.6 Å over it. The boundary is the height at which Si, below, meets PtSi. The energies in sites count from that lowest site at the interface. Every cell is neutral and has one dopant, so in an interior too the dopants form a sheet. Its carriers can pass to the other side, 1 to 2 nm away, so that reference isn't a bulk crystal's at a set Fermi level. The shift is the doped cell's barrier for electrons less the clean cell's, from the electrostatic potential at the deep atoms of each side, so that it includes any band bending in the first 1 to 2 nm. The barrier for holes changes by as much the other way. A barrier lies between the Fermi level and a band edge of bulk Si, and is negative where the Fermi level is in that band. Se was also tried in place of Pt or as an interstitial, with DFT only where the potential put that near the lowest. Sites that replace different atoms are compared at the chemical potentials that the crystals Si and PtSi set.", "warnings": ["Some of these results are doubtful; see the notes after them."], "dopant_density_in_1e14_per_cm2": 1.3, "segregation_energy_eV": {"from the interior of Si": {"r2SCAN": -1.95, "HSE06": -2.02}, "from the interior of PtSi": {"r2SCAN": -2.42, "HSE06": -2.52}}, "electron_barrier_shift_eV": {"r2SCAN": -0.06, "HSE06": -0.06}, "lowest_site_at_the_interface": {"relaxed_in": "r2SCAN", "place": "the first atomic layer of PtSi", "sort": "in place of Si", "height_over_the_boundary_A": 0.8, "neighbours": "3 Si at 2.34 to 2.59 Å", "replaces_atom": 126, "moved_off_that_site_A": 0.7}, "partition_energy_eV": {"inside PtSi less inside Si": {"r2SCAN": 0.47, "HSE06": 0.5}}, "barriers_eV": {"r2SCAN": {"clean": {"for electrons": 0.39, "for holes": 0.38}, "doped": {"for electrons": 0.33, "for holes": 0.44}}, "HSE06": {"clean": {"for electrons": 0.56, "for holes": 0.59}, "doped": {"for electrons": 0.5, "for holes": 0.65}}}, "at_a_lower_density_in_r2SCAN": {"dopant_density_in_1e14_per_cm2": 0.65, "segregation_energy_eV": {"from the interior of Si": -1.88, "from the interior of PtSi": -2.42}, "electron_barrier_shift_eV": -0.06, "neighbours_at_the_interface": "3 Si at 2.34 to 2.70 Å and 1 Pt at 3.02 Å"}, "sites": [{"relaxed_in": "r2SCAN", "place": "the interior of Si", "sort": "in place of Si", "height_over_the_boundary_A": -14.5, "neighbours": "4 Si at 2.53 to 2.57 Å", "replaces_atom": 52, "counts_as_the_interface": false, "energy_eV": {"r2SCAN": 1.95, "HSE06": 2.02}, "raises_the_upper_ends_levels_against_the_lowers_by_eV": {"r2SCAN": 0.43}}, {"relaxed_in": "r2SCAN", "place": "the sixth atomic layer of Si", "sort": "in place of Si", "height_over_the_boundary_A": -8.2, "neighbours": "4 Si at 2.52 to 2.57 Å", "replaces_atom": 56, "counts_as_the_interface": false, "energy_eV": {"r2SCAN": 1.89}, "raises_the_upper_ends_levels_against_the_lowers_by_eV": {"r2SCAN": 0.39}}, {"relaxed_in": "r2SCAN", "place": "the third atomic layer of Si", "sort": "in place of Si", "height_over_the_boundary_A": -4.3, "neighbours": "3 Si at 2.44 to 2.46 Å", "replaces_atom": 114, "largest_move_of_another_atom_A": 1.2, "counts_as_the_interface": true, "energy_eV": {"r2SCAN": 1.28, "HSE06": 1.28}, "electron_barrier_shift_eV": {"r2SCAN": -0.38, "HSE06": -0.53}}, {"relaxed_in": "r2SCAN", "place": "the second atomic layer of Si", "sort": "in place of Si", "height_over_the_boundary_A": -2.1, "neighbours": "3 Si at 2.36 to 2.49 Å", "replaces_atom": 121, "largest_move_of_another_atom_A": 0.9, "counts_as_the_interface": true, "energy_eV": {"r2SCAN": 0.79}, "electron_barrier_shift_eV": {"r2SCAN": -0.36}}, {"relaxed_in": "r2SCAN", "place": "the first atomic layer of Si", "sort": "in place of Si", "height_over_the_boundary_A": -1.2, "neighbours": "3 Si at 2.42 to 2.45 Å", "replaces_atom": 125, "counts_as_the_interface": true, "energy_eV": {"r2SCAN": 0.81}, "electron_barrier_shift_eV": {"r2SCAN": -0.37}}, {"relaxed_in": "r2SCAN", "place": "the interface", "sort": "as an interstitial", "height_over_the_boundary_A": 0.6, "neighbours": "2 Si at 2.28 to 2.30 Å and 1 Pt at 2.56 Å", "largest_move_of_another_atom_A": 0.7, "counts_as_the_interface": true, "energy_eV": {"r2SCAN": 0.05}, "electron_barrier_shift_eV": {"r2SCAN": -0.06}}, {"relaxed_in": "r2SCAN", "place": "the first atomic layer of PtSi", "sort": "in place of Si", "height_over_the_boundary_A": 0.8, "neighbours": "3 Si at 2.34 to 2.59 Å", "replaces_atom": 126, "moved_off_that_site_A": 0.7, "counts_as_the_interface": true, "energy_eV": {"r2SCAN": 0.0, "HSE06": 0.0}, "electron_barrier_shift_eV": {"r2SCAN": -0.06, "HSE06": -0.06}}, {"relaxed_in": "r2SCAN", "place": "the first atomic layer of PtSi", "sort": "in place of Si", "height_over_the_boundary_A": 0.9, "neighbours": "1 Si at 2.32 Å and 3 Pt at 2.70 to 3.01 Å", "replaces_atom": 117, "moved_off_that_site_A": 0.8, "counts_as_the_interface": true, "energy_eV": {"r2SCAN": 0.38}, "electron_barrier_shift_eV": {"r2SCAN": 0.02}}, {"relaxed_in": "r2SCAN", "place": "the interior of PtSi", "sort": "in place of Si", "height_over_the_boundary_A": 7.3, "neighbours": "6 Pt at 2.54 to 2.95 Å and 1 Si at 2.88 Å", "replaces_atom": 145, "counts_as_the_interface": false, "energy_eV": {"r2SCAN": 2.42, "HSE06": 2.52}}, {"relaxed_in": "r2SCAN", "place": "the interior of PtSi", "sort": "in place of Si", "height_over_the_boundary_A": 7.4, "neighbours": "6 Pt at 2.56 to 2.88 Å", "replaces_atom": 160, "counts_as_the_interface": false, "energy_eV": {"r2SCAN": 2.43}}], "change_in_an_electrons_potential_energy": {"about": "In r²SCAN, with the dopant on that lowest site: the median over the other atoms in slices of 4 Å, against the deep atoms of Si.", "height_over_the_boundary_A": [-30, -27, -23, -18, -14, -10, -6, -2, 2, 6, 10, 14, 16], "eV": [0.0, 0.0, 0.0, 0.0, 0.0, 0.0, 0.0, -0.01, 0.1, 0.09, 0.07, 0.06, 0.06]}, "structures": {"about": "Cartesian positions in Å, both relaxed in r²SCAN. The doped one has the lowest site at the interface, and began from PET-MAD's relaxed structure. Atoms count from 1.", "cell": [[0.0, 6.6678, 0.0], [-11.5489, 0.0, 0.0], [0.0, 0.0, 61.2814]], "boundary_z": 38.18, "held_atoms": [1, 2, 8, 9, 15, 16, 22, 23, 29, 30, 36, 37, 43, 44, 45, 46, 47, 48, 179, 180, 181, 182, 183, 184, 185, 203, 204, 205, 206, 207, 208, 209], "clean": ["Si -3.852 2.207 7.995", "Si -1.927 3.318 8.755", "Si -1.927 3.312 11.110", "Si -0.002 4.423 11.896", "Si -0.003 4.419 14.253", "Si -9.627 5.529 15.039", "Si -9.627 5.525 17.397", "Si -5.777 5.540 7.995", "Si -3.852 6.652 8.755", "Si -3.852 6.646 11.109", "Si -1.927 1.089 11.896", "Si -1.927 1.085 14.253", "Si -0.003 2.195 15.039", "Si -0.003 2.191 17.397", "Si -0.002 2.207 7.995", "Si -9.627 3.318 8.755", "Si -9.627 3.312 11.110", "Si -7.702 4.423 11.896", "Si -7.702 4.419 14.253", "Si -5.777 5.529 15.039", "Si -5.777 5.525 17.396", "Si -1.927 5.540 7.995", "Si -0.002 6.652 8.755", "Si -0.002 6.646 11.110", "Si -9.627 1.089 11.896", "Si -9.627 1.085 14.253", "Si -7.702 2.195 15.039", "Si -7.702 2.191 17.397", "Si -7.702 2.207 7.995", "Si -5.777 3.318 8.755", "Si -5.777 3.312 11.109", "Si -3.852 4.423 11.896", "Si -3.852 4.419 14.253", "Si -1.927 5.529 15.039", "Si -1.928 5.524 17.397", "Si -9.627 5.540 7.995", "Si -7.702 6.652 8.755", "Si -7.702 6.646 11.109", "Si -5.777 1.089 11.896", "Si -5.777 1.085 14.253", "Si -3.852 2.195 15.040", "Si -3.852 2.191 17.397", "H -3.852 2.207 6.500", "H -5.777 5.540 6.500", "H -0.002 2.207 6.500", "H -1.927 5.540 6.500", "H -7.702 2.207 6.500", "H -9.627 5.540 6.500", "Si -7.702 6.635 18.183", "Si -7.702 6.631 20.540", "Si -5.777 1.074 21.326", "Si -5.777 1.070 23.684", "Si -3.851 2.179 24.472", "Si -3.851 2.175 26.831", "Si -1.925 3.284 27.621", "Si -1.924 3.279 29.981", "Si 0.004 4.394 30.771", "Si -11.539 4.393 33.133", "Si -9.615 5.519 33.952", "Si -9.627 3.301 18.183", "Si -9.627 3.297 20.540", "Si -7.703 4.408 21.327", "Si -7.704 4.404 23.685", "Si -5.777 5.514 24.467", "Si -5.777 5.509 26.823", "Si -3.851 6.616 27.610", "Si -3.850 6.608 29.966", "Si -1.942 1.057 30.776", "Si -1.953 1.049 33.141", "Si 0.000 2.147 33.860", "Si -3.852 6.635 18.182", "Si -3.853 6.630 20.540", "Si -1.928 1.072 21.326", "Si -1.929 1.067 23.684", "Si -0.005 2.177 24.469", "Si -0.006 2.171 26.826", "Si -9.632 3.282 27.608", "Si -9.634 3.276 29.962", "Si -7.717 4.388 30.742", "Si -7.726 4.386 33.095", "Si -5.800 5.490 33.830", "Si -5.777 3.302 18.183", "Si -5.777 3.298 20.541", "Si -3.852 4.407 21.327", "Si -3.851 4.403 23.685", "Si -1.926 5.512 24.473", "Si -1.924 5.507 26.831", "Si -0.005 6.621 27.628", "Si -0.005 6.619 29.991", "Si -9.616 1.056 30.761", "Si -9.601 1.056 33.121", "Si -7.660 2.169 33.891", "Si -0.003 6.635 18.183", "Si -0.003 6.630 20.540", "Si -9.628 1.073 21.326", "Si -9.628 1.068 23.683", "Si -7.704 2.179 24.467", "Si -7.705 2.174 26.823", "Si -5.781 3.285 27.606", "Si -5.785 3.281 29.960", "Si -3.858 4.380 30.748", "Si -3.864 4.368 33.101", "Si -1.943 5.473 33.883", "Si -1.927 3.301 18.183", "Si -1.927 3.296 20.541", "Si -0.003 4.407 21.327", "Si -0.002 4.402 23.685", "Si -9.629 5.514 24.474", "Si -9.629 5.510 26.834", "Si -7.700 6.620 27.612", "Si -7.696 6.616 29.969", "Si -5.766 1.061 30.747", "Si -5.752 1.060 33.101", "Si -3.867 2.178 33.982", "Si -9.608 5.521 36.344", "Si -7.639 -0.007 37.115", "Si -6.951 -0.052 39.418", "Si -0.013 2.095 36.195", "Si -9.594 3.217 36.851", "Si -9.608 3.187 39.135", "Si -5.817 5.487 36.163", "Si -3.903 6.565 36.942", "Si -4.335 6.084 39.184", "Si -7.605 2.176 36.253", "Si -5.792 3.370 37.217", "Si -5.982 4.201 39.527", "Si -1.959 5.430 36.228", "Si -0.075 6.554 37.040", "Si -0.489 6.509 39.362", "Si -3.883 2.185 36.387", "Si -1.878 3.214 37.075", "Si -1.465 3.092 39.383", "Pt -2.300 5.265 40.411", "Pt -11.103 1.701 40.481", "Pt -11.180 4.496 40.274", "Pt -1.723 0.755 42.190", "Si -10.027 6.392 41.382", "Si -0.925 4.777 42.452", "Si -3.075 2.366 40.935", "Pt -2.536 3.163 43.430", "Pt -11.073 6.275 43.600", "Pt -10.482 2.125 44.845", "Pt -1.793 5.397 45.136", "Si -9.821 4.526 44.544", "Si -1.192 2.918 45.481", "Si -3.062 0.546 44.104", "Si -0.095 2.467 42.759", "Pt -8.281 4.800 40.372", "Pt -5.227 1.336 40.470", "Pt -4.718 3.984 41.656", "Pt -7.609 0.552 41.910", "Si -3.901 6.458 41.647", "Si -6.941 4.788 42.402", "Si -8.968 2.427 41.285", "Pt -8.206 3.086 43.467", "Pt -5.358 6.225 43.523", "Pt -4.724 2.067 44.913", "Pt -7.555 5.384 45.150", "Si -4.067 4.538 44.557", "Si -6.956 2.919 45.561", "Si -8.841 0.473 44.016", "Si -5.951 2.148 42.805", "Pt -2.478 1.158 46.547", "Pt -11.125 4.328 46.629", "Pt -10.481 0.140 48.031", "Pt -1.800 3.454 48.199", "Si -9.838 2.607 47.628", "Si -1.174 0.973 48.625", "Si -3.079 5.241 47.151", "Si -0.178 0.328 45.985", "Pt -2.472 5.855 49.625", "Pt -11.104 2.452 49.676", "Pt -10.495 4.821 51.179", "Pt -1.780 1.503 51.172", "Si -9.821 0.681 50.695", "Si -1.231 5.729 51.818", "Si -3.085 3.313 50.243", "Si -0.193 5.005 49.117", "Pt -2.461 3.920 52.719", "Pt -11.122 0.528 52.673", "Pt -10.461 2.881 54.221", "Pt -1.799 6.273 54.267", "Si -9.849 5.413 53.706", "Si -1.187 3.741 54.781", "Si -3.072 1.388 53.234", "Si -0.204 3.002 52.306", "Pt -8.269 1.156 46.547", "Pt -5.337 4.373 46.639", "Pt -4.711 0.131 48.035", "Pt -7.574 3.476 48.182", "Si -4.054 2.616 47.614", "Si -6.973 0.978 48.618", "Si -8.885 5.240 47.133", "Si -5.983 0.302 45.994", "Pt -8.251 5.853 49.632", "Pt -5.331 2.438 49.654", "Pt -4.718 4.812 51.173", "Pt -7.555 1.508 51.166", "Si -4.046 0.677 50.688", "Si -7.005 5.729 51.817", "Si -8.861 3.320 50.239", "Si -5.976 5.006 49.134", "Pt -8.235 3.920 52.719", "Pt -5.348 0.528 52.673", "Pt -4.686 2.881 54.221", "Pt -7.574 6.273 54.267", "Si -4.074 5.413 53.706", "Si -6.962 3.741 54.781", "Si -8.847 1.388 53.234", "Si -5.978 3.001 52.304"], "doped": ["Si -3.852 2.207 7.812", "Si -1.927 3.318 8.572", "Si -1.923 3.307 10.927", "Si 0.002 4.416 11.714", "Si 0.005 4.407 14.071", "Si -9.619 5.517 14.857", "Si -9.616 5.508 17.215", "Si -5.777 5.540 7.812", "Si -3.852 6.652 8.572", "Si -3.848 6.641 10.927", "Si -1.923 1.083 11.714", "Si -1.920 1.074 14.071", "Si 0.005 2.183 14.857", "Si 0.008 2.174 17.215", "Si -0.002 2.207 7.812", "Si -9.626 3.318 8.572", "Si -9.622 3.307 10.927", "Si -7.697 4.416 11.714", "Si -7.694 4.407 14.071", "Si -5.769 5.517 14.856", "Si -5.766 5.508 17.214", "Si -1.927 5.540 7.812", "Si -0.002 6.652 8.572", "Si 0.002 6.641 10.927", "Si -9.622 1.083 11.714", "Si -9.619 1.074 14.071", "Si -7.694 2.183 14.857", "Si -7.691 2.174 17.215", "Si -7.702 2.207 7.812", "Si -5.777 3.318 8.572", "Si -5.773 3.307 10.927", "Si -3.848 4.416 11.714", "Si -3.845 4.407 14.070", "Si -1.919 5.517 14.857", "Si -1.916 5.508 17.214", "Si -9.626 5.540 7.812", "Si -7.702 6.652 8.572", "Si -7.698 6.641 10.927", "Si -5.773 1.083 11.714", "Si -5.770 1.074 14.071", "Si -3.844 2.183 14.857", "Si -3.841 2.174 17.215", "H -3.852 2.207 6.317", "H -5.777 5.540 6.317", "H -0.002 2.207 6.317", "H -1.927 5.540 6.317", "H -7.701 2.207 6.317", "H -9.626 5.540 6.317", "Si -7.690 6.617 18.001", "Si -7.687 6.608 20.358", "Si -5.762 1.051 21.143", "Si -5.758 1.044 23.500", "Si -3.833 2.152 24.290", "Si -3.829 2.145 26.649", "Si -1.899 3.249 27.434", "Si -1.891 3.237 29.793", "Si 0.033 4.345 30.593", "Si -11.506 4.331 32.958", "Si -9.603 5.465 33.793", "Si -9.615 3.284 18.001", "Si -9.612 3.274 20.359", "Si -7.687 4.384 21.146", "Si -7.684 4.375 23.504", "Si -5.759 5.489 24.286", "Si -5.755 5.483 26.643", "Si -3.826 6.587 27.433", "Si -3.821 6.579 29.790", "Si -1.896 1.014 30.589", "Si -1.887 0.997 32.950", "Si 0.032 2.106 33.757", "Si -3.841 6.617 18.000", "Si -3.838 6.608 20.358", "Si -1.913 1.050 21.144", "Si -1.910 1.040 23.502", "Si 0.015 2.147 24.286", "Si 0.018 2.135 26.642", "Si -9.609 3.245 27.427", "Si -9.609 3.230 29.782", "Si -7.699 4.342 30.575", "Si -7.709 4.333 32.936", "Si -5.768 5.483 33.562", "Si -5.765 3.284 18.001", "Si -5.762 3.276 20.358", "Si -3.837 4.385 21.146", "Si -3.833 4.376 23.504", "Si -1.907 5.484 24.292", "Si -1.902 5.475 26.651", "Si 0.023 6.583 27.444", "Si 0.029 6.570 29.806", "Si -9.597 1.016 30.599", "Si -9.589 1.007 32.966", "Si -7.655 2.110 33.757", "Si 0.009 6.617 18.001", "Si 0.012 6.608 20.358", "Si -9.612 1.049 21.143", "Si -9.609 1.039 23.500", "Si -7.684 2.149 24.287", "Si -7.682 2.139 26.644", "Si -5.759 3.260 27.419", "Si -5.760 3.259 29.771", "Si -3.822 4.346 30.555", "Si -3.818 4.334 32.905", "Si -1.894 5.423 33.709", "Si -1.916 3.284 18.001", "Si -1.913 3.274 20.359", "Si 0.013 4.384 21.146", "Si 0.016 4.374 23.504", "Si -9.608 5.484 24.291", "Si -9.605 5.473 26.650", "Si -7.681 6.585 27.439", "Si -7.678 6.575 29.801", "Si -5.747 1.042 30.547", "Si -5.736 1.053 32.892", "Si -3.805 2.124 33.736", "Si -9.609 5.457 36.185", "Si -7.625 -0.155 36.981", "Si -7.087 -0.533 39.335", "Si 0.017 2.059 36.122", "Si -9.571 3.184 36.826", "Si -9.648 3.243 39.139", "Si -5.795 5.509 35.864", "Si -3.859 6.508 36.713", "Si -4.089 6.039 38.979", "Si -7.629 2.072 36.142", "Si -5.711 3.335 36.679", "Se -5.600 4.055 38.908", "Si -1.906 5.374 36.060", "Si -0.057 6.509 36.955", "Si -0.497 6.491 39.302", "Si -3.777 2.114 36.114", "Si -1.863 3.181 36.990", "Si -1.612 3.072 39.363", "Pt -2.322 5.275 40.392", "Pt -11.167 1.706 40.449", "Pt -11.298 4.462 40.258", "Pt -1.799 0.802 42.143", "Si -10.162 6.405 41.383", "Si -0.964 4.814 42.455", "Si -3.319 2.298 40.866", "Pt -2.410 3.128 43.587", "Pt -11.129 6.330 43.597", "Pt -10.460 2.173 44.838", "Pt -1.808 5.449 45.145", "Si -9.841 4.579 44.521", "Si -1.153 2.915 45.583", "Si -3.058 0.581 44.108", "Si -0.123 2.469 42.757", "Pt -8.529 4.818 40.712", "Pt -5.351 0.939 40.250", "Pt -4.536 4.011 42.016", "Pt -7.607 0.599 41.971", "Si -3.939 6.430 41.627", "Si -6.819 4.796 42.350", "Si -8.956 2.372 41.198", "Pt -8.239 3.185 43.386", "Pt -5.356 6.328 43.560", "Pt -4.738 2.083 44.934", "Pt -7.577 5.416 45.139", "Si -4.065 4.555 44.539", "Si -6.991 2.948 45.470", "Si -8.867 0.515 44.008", "Si -5.948 2.172 42.723", "Pt -2.479 1.153 46.599", "Pt -11.121 4.377 46.642", "Pt -10.476 0.160 48.036", "Pt -1.804 3.472 48.187", "Si -9.837 2.632 47.613", "Si -1.180 0.968 48.649", "Si -3.098 5.248 47.147", "Si -0.169 0.361 45.986", "Pt -2.482 5.854 49.651", "Pt -11.107 2.457 49.668", "Pt -10.496 4.820 51.170", "Pt -1.781 1.515 51.172", "Si -9.820 0.689 50.692", "Si -1.232 5.732 51.822", "Si -3.092 3.320 50.237", "Si -0.204 5.018 49.119", "Pt -2.461 3.920 52.719", "Pt -11.122 0.528 52.674", "Pt -10.461 2.881 54.221", "Pt -1.799 6.273 54.267", "Si -9.849 5.413 53.706", "Si -1.187 3.741 54.781", "Si -3.072 1.388 53.234", "Si -0.203 3.010 52.304", "Pt -8.265 1.192 46.523", "Pt -5.358 4.364 46.610", "Pt -4.716 0.116 48.061", "Pt -7.580 3.471 48.182", "Si -4.074 2.619 47.603", "Si -6.972 0.987 48.602", "Si -8.870 5.264 47.135", "Si -5.987 0.308 46.021", "Pt -8.256 5.869 49.621", "Pt -5.337 2.456 49.644", "Pt -4.725 4.807 51.188", "Pt -7.554 1.515 51.168", "Si -4.054 0.689 50.688", "Si -7.009 5.732 51.808", "Si -8.859 3.327 50.236", "Si -5.988 5.001 49.141", "Pt -8.235 3.920 52.719", "Pt -5.348 0.528 52.674", "Pt -4.686 2.881 54.221", "Pt -7.573 6.273 54.267", "Si -4.074 5.413 53.706", "Si -6.962 3.741 54.781", "Si -8.847 1.388 53.234", "Si -5.983 3.001 52.312"]}, "notes_on_the_results": {"warnings": ["On some of the other sites r²SCAN's Fermi level reaches a band edge, which limits their shifts."]}, "run_times": ["r²SCAN relaxation in our DFT code, 48 runs (210 to 211 atoms): 238 to 691 s each on 16 vCPUs (AMD EPYC, Intel Xeon).", "search of the dopant's sites with the learned potential PET-MAD (210 atoms): 1,785 s on 16 vCPUs (AMD EPYC).", "r²SCAN single point in our DFT code, 26 runs (2 to 211 atoms): 3 to 958 s each on 16 vCPUs (AMD EPYC).", "HSE06 single point in our DFT code, 5 runs (210 atoms): 355 to 439 s each on 32 vCPUs (AMD EPYC).", "HSE06 single point in our DFT code, 5 runs (210 atoms): 205 to 310 s each on 16 vCPUs (AMD EPYC).", "r²SCAN relaxation in our DFT code, 5 runs (420 atoms): 554 to 1,047 s each on 32 vCPUs (AMD EPYC).", "r²SCAN single point in our DFT code, 5 runs (420 atoms): 412 to 943 s each on 32 vCPUs (AMD EPYC).", "r²SCAN band edges of a bulk crystal in our DFT code, 2 runs (2 atoms): 5 s each on 16 vCPUs (AMD EPYC).", "HSE06 band edges of a bulk crystal in our DFT code (2 atoms): 7 s on 16 vCPUs (AMD EPYC)."]}